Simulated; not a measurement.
{"formula": "CaYb2SbBr3", "space_group": "P4/mmm", "property": "effective masses", "method": {"name": "r²SCAN+rVV10 without spin–orbit coupling or phonons, as the bare bands' conductivity masses, averaged over each edge's carriers at 300 K", "program": "The DFT code and BoltzTraP2 26.3.1", "known_error": "Our tests don't cover masses that fail their checks, or that are from a gap under 0.1 eV."}, "notes": ["Carrier masses, by BoltzTraP2 on the DFT code's bands in r²SCAN+rVV10 without spin–orbit coupling, whose gap is 0.08 eV. They are averaged over the carriers in all of a band edge's valleys at 300 K, with one relaxation time. The figures in these notes are only a guide, and aren't given as values.", "The remaining notes are on the crystal's structure and ground state.", "r²SCAN binds trivalent Yb too weakly, by about 0.6 eV for each Yb atom beyond its usual error, and divalent YbCl₂ by 0.4, in our tests against measurement.", "r²SCAN puts ytterbium's filled 4f states too high, so the real gap may be much wider than r²SCAN's."], "caution": "Some of these results are doubtful; see the notes after them.", "structure": {"cell": {"a": 6.017, "c": 6.017}, "sites": [["Ca", "1a", 0, 0, 0], ["Yb", "2e", 0, 0.5, 0.5], ["Sb", "1b", 0, 0, 0.5], ["Br", "1d", 0.5, 0.5, 0.5], ["Br", "2f", 0, 0.5, 0]], "relaxed_in": "r²SCAN+rVV10", "starting_structure": "a calculated one from the Open Quantum Materials Database"}, "values": {"electron_mass_mₑ": null, "hole_mass_mₑ": null}, "ground_state": {"method": "r²SCAN+rVV10", "program": "dft", "energy_above_hull_meV_per_atom": 31, "magnetic_order": "none"}, "notes_on_the_results": {"notes": ["Electrons, whose edge lies at Γ: 0.20 mₑ in the ab plane and 0.91 along c, with a harmonic mean of 0.27. Their density-of-states mass, with all bands and valleys, is 0.38 mₑ. At the edge's own wavevector, the next band lies 0.06 eV higher. Among the states within 0.1 eV of the edge, that vertical distance falls to zero.", "Holes, whose edge lies at Γ: 3.12 mₑ in the ab plane and 11.6 along c, with a harmonic mean of 4.13. Their density-of-states mass, with all bands and valleys, is 3.54 mₑ. Two bands meet at the edge, to within 5 meV.", "With a gap under 0.1 eV the masses are unsure, since a slight error in the levels could close it, or change a light mass greatly.", "r²SCAN+rVV10 puts ytterbium's filled 4f states too high, so the holes here may be theirs where a real crystal's aren't.", "The remaining notes are on the crystal's structure and ground state.", "Spin–orbit coupling takes the ground state's density of states at the Fermi level from 0.00 to 5.23 per eV per atom."]}, "run_times": {"this_property": ["r²SCAN+rVV10 single point with band energies (7 atoms, 200 k-points, bands at 36 k-points): 15 s on 4 vCPUs (Intel Xeon).", "r²SCAN+rVV10 single point with band energies, 5 runs (7 atoms, 200 k-points): from 7 s (bands at 138 k-points) to 19 s (bands at 320 k-points) on 16 vCPUs (Intel Xeon), summing to 57 s.", "BoltzTraP2, band interpolation and Boltzmann transport (7 atoms, 17 bands, 382 irreducible k-points): 30 s on 4 vCPUs (AMD EPYC).", "Together these used 18 vCPU-minutes."]}}